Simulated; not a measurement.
{"formula": "NiSc2GeO6", "space_group": "R3", "property": "band gap", "method": {"name": "HSE06, without phonons or spin–orbit coupling", "program": "dft", "known_error": "In our tests on 44 magnetic insulators of 3d metals, HSE06 missed the measured gap, mostly an edge of absorption, by 0.7 eV on average, and was usually too wide."}, "notes": ["Whether the gap is direct is judged in the zone of the magnetic cell, which is twice as large as the crystal's primitive cell and folds its bands.", "Excitations within a partly filled d shell can absorb light far below this gap.", "The remaining notes are on the crystal's structure and ground state.", "r²SCAN+U can choose the wrong magnetic order, or give one to a crystal that really has none."], "structure": {"cell": {"a": 5.161, "c": 13.723}, "sites": [["Ni", "3a", 0, 0, 0], ["Sc", "3a", 0, 0, 0.2118], ["Sc", "3a", 0, 0, 0.713], ["Ge", "3a", 0, 0, 0.5048], ["O", "9b", -0.0001, 0.3719, 0.7711], ["O", "9b", 0.0153, 0.7204, 0.5978]], "relaxed_in": "r²SCAN+U (U = 2.4 eV on Ni)", "starting_structure": "a calculated one from the Alexandria database"}, "values": {"band_gap_eV": 5.37, "gap_type": "indirect", "least_direct_gap_eV": 5.41, "sizes_of_the_largest_moments_within_atomic_spheres_μB": {"Ni": 1.71}}, "ground_state": {"method": "r²SCAN+U", "program": "dft", "energy_above_hull_meV_per_atom": 67, "band_gap_eV": 4.15, "magnetic_order": "antiferromagnetic"}, "run_times": {"this_property": ["HSE06 single point with band energies (20 atoms, 32 k-points, bands at 3 k-points, spin-polarised): 60 s on 16 vCPUs (AMD EPYC)."]}}